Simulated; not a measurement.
{"formula": "KTeOF3", "space_group": "P4_2/n", "property": "spin–orbit splittings at the band edges", "method": {"name": "r²SCAN with spin–orbit coupling", "program": "dft", "known_error": "In our tests on 11 semiconductors with no atom heavier than tellurium, r²SCAN's split-off energies were typically 5% under the measured ones (in Carrier and Wei, arXiv:cond-mat/0403409), while its gaps are usually too narrow, and its spin splittings have had only one test against measurement (Sakano et al., arXiv:1205.3005)."}, "notes": ["The bands, and so the gap, were made self-consistent with spin–orbit coupling, with no atom moved.", "The crystal has an inversion, which with time reversal keeps every level twofold, so no band's spins are split.", "Coordinates of k are in the reciprocal axes of the conventional cell.", "The remaining notes are on the crystal's structure and ground state.", "The gap of a halide in r²SCAN is typically 25 to 35% too narrow, by our tests."], "values": {"r²SCAN_gap_without_the_coupling_eV": 4.88, "r²SCAN_gap_with_the_coupling_eV": 4.82, "valence_top_at": "near k = (0.5, 0.5, 0.08)", "conduction_bottom_at": "Γ", "valence_spin_splitting_meV": 0, "valence_spin_splitting_coefficient_α_eV_Å": 0, "conduction_spin_splitting_meV": 0, "conduction_spin_splitting_coefficient_α_eV_Å": 0}, "structure": {"origin_choice": 2, "cell": {"a": 10.078, "c": 7.896}, "sites": [["K", "2a", 0.25, 0.25, 0.25], ["K", "2b", 0.25, 0.25, 0.75], ["K", "4c", 0, 0, 0], ["Te", "8g", 0.0939, 0.6192, 0.0397], ["O", "8g", 0.004, 0.0304, 0.6506], ["F", "8g", 0.0105, 0.2356, 0.3918], ["F", "8g", 0.0692, 0.256, 0.9887], ["F", "8g", 0.1055, 0.6888, 0.2796]], "relaxed_in": "r²SCAN", "starting_structure": "a measured one from the Crystallography Open Database"}, "ground_state": {"method": "r²SCAN", "program": "dft", "energy_above_hull_meV_per_atom": 0, "magnetic_order": "none"}, "notes_on_the_results": {"notes": ["Without the coupling, neither edge is a threefold level that lies clear of the other bands, so no split-off energy is given."]}, "run_times": {"this_property": ["r²SCAN+SOC single point with band energies (48 atoms, 3×3×3 k-mesh, with a search for the band edges over many further k-points): 46 s on 16 vCPUs (AMD EPYC)."]}}